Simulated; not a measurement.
{"formula": "KGaSnSe4", "space_group": "I222", "property": "a U for most anions' p and metals' d shells, and the gap", "method": {"name": "ACBN0, starting from the crystal as relaxed in r²SCAN+rVV10", "program": "Octopus 16.4; Quantum ESPRESSO 7.5", "run_in": "PBEsol+U by ACBN0", "as_run": ["Octopus calculated a U, less its J, for each shell below, from its own orbitals and occupations by ACBN0, self-consistently in PBEsol, without spin or spin–orbit coupling and with no atom moved."], "by_quantity": ["band gap: PBEsol with ACBN0's U's"], "in_general": "ACBN0 gives most anions' p shells and most metals' filled or filling d shells a U, from their Hartree–Fock energy, self-consistently in PBEsol without spin–orbit coupling. Its orbitals aren't orthogonalised, which can change gaps by 1 eV. A magnet starts from its ground state's order, and its orbitals' states aren't searched. On 67 crystals, four magnetic, our tests missed measured gaps by 0.5 eV on average, and by up to 2.4. Octopus calculates the U's and the bands, and Quantum ESPRESSO checks the gap with the same U's. Our own scripts read the gaps from them.", "caveats": ["The real crystal is tetragonal, of the TlSe type, with Ga and Sn mixed on one site and half its K sites empty. This is an ordered model of it, in I222."]}, "notes": ["Octopus calculated a U, less its J, for each shell below, from its own orbitals and occupations by ACBN0, self-consistently in PBEsol, without spin or spin–orbit coupling and with no atom moved.", "Hubbard U: Ga 3d 19.89, Sn 4d 17.13 and Se 4p 4.41 eV. No other shell gets one. A state counts towards a U by its share on that shell, so the U is smaller, often by half, where the shell's band mixes with another.", "The band edges were sought on the k-mesh, and at the ground state's own edges and nearest valleys."], "values": {"band_gap_by_ACBN0_in_eV": 2.31, "mean_U_of_the_most_electronegative_anion's_p_shell_by_ACBN0_in_eV": 4.4}, "structure": {"cell": {"a": 6.434, "b": 8.118, "c": 8.126}, "sites": [["K", "2a", 0, 0, 0], ["Ga", "2c", 0, 0, 0.5], ["Sn", "2d", 0, 0.5, 0], ["Se", "8k", 0.2368, 0.1676, 0.662]], "relaxed_in": "r²SCAN+rVV10", "starting_structure": "a guess, made by ordering the partly filled sites of an entry of the Crystallography Open Database"}, "notes_on_the_results": {"notes": ["Band gap: those U's give 2.31 eV (Quantum ESPRESSO, which checks it, gives 2.33 eV). It is indirect, and the least direct one is 2.44 eV. In plain PBEsol, on the same structure, the gap is 1.57 eV."]}, "run_times": {"this_calculation": ["Octopus, PBEsol ACBN0 self-consistent DFT+U ground state with a second run without U (7 atoms, 16 k-points, 38×40×40 real-space grid): 8.1 min on 16 vCPUs (Intel Xeon)."]}}